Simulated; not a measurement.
{"film": "amorphous Zn₂SiO₄", "guest": "W", "charge": "0", "method": "Plane-wave PAW DFT in our DFT code, at Γ, in fixed periodic cells with one added atom of the guest. Many starts were proposed by a learned potential, and r²SCAN found every structure here, with a cutoff of 330 eV, coarse grids and a held total spin. Energies are single points at those structures, with a free spin and the program's search for lower electronic states, in r²SCAN, r²SCAN+rVV10 and PBEsol at 570 eV, and in HSE06 and DD-PBE0 at 510 eV. (The cutoffs are smooth, and the program's warnings quote their upper ends, 10% higher.) Another method may prefer another site, spin or path than r²SCAN's. DD-PBE0 is PBE0 with 1/ε∞ of exact exchange, here 0.32. A full shell with a wide gap was tested for a magnetic state only in r²SCAN. There is no spin–orbit coupling, and no thermal or zero-point term. A cell's highest filled and lowest empty Kohn–Sham levels are given where they lie at the guest, shifted for its images, which can put them outside the gap.", "cells": "The film is modelled by 5 periodic cells, with no surface, which were chosen from 8 for a low energy and a wide gap. They were quenched from the melt, with springs to keep hot anions from pairing: 5 by the learned potential NEP89, under 1 GPa, at a median of about 8 K/ps. The learned potential PET-MAD-S 1.6 then annealed each briefly and kept whichever of 320 or more local disturbances lowered it, and r²SCAN+rVV10 relaxed it to zero stress. This record uses 2 of them.", "check_against_measurements": "This film and charge haven't been checked. In the method's main check, which it missed, singly charged ions' barriers in SiO₂ and As₂Se₃ were about a quarter too low. Six looser comparisons were from 56% too low to 31% too high, and four disputed or doubtful measurements were missed by factors of 2 to 9.", "known_errors": "Cells' barriers scatter by a median 21% of their mean. A missed chain leaves a barrier too high, and a missed site too low. Searched twice as hard from another seed, 11 barriers under 2.8 eV moved by a mean of 7% (37% at worst). Higher ones are usually too high: 11 moved by a mean of 12% (39% at worst), mostly downwards. The RPA, at r²SCAN's structures, differed from 113 full shells' barriers by a mean of 4%, and VASP's r²SCAN from 14 barriers by 1%. In cells four times as large, 9 barriers at charge +1 moved by a mean of 1.4%, and 3 other saddles weren't found again. Real films have rarer and deeper traps, and other defects, than a few small cells do.", "film_alone": {"atoms_in_a_cell": {"O": 64, "Si": 16, "Zn": 32}, "density_g_per_cm3": 4.56, "r²SCAN_permittivity_at_Γ_as_a_median_of_three_cells": {"static": 9.92, "optical": 3.15}, "gap_at_Γ_eV": {"r²SCAN": 2.85, "r²SCAN+rVV10": 2.79, "PBEsol": 2.27, "HSE06": 4.15, "DD-PBE0": 5.62}}, "definitions": "A cell's barrier is the highest top on the lowest chain of hops found that takes the guest from its lowest site to a site at least 10 Å away, and counts from the lowest site. The search, in r²SCAN, pulled the guest from the low sites in many directions, ran elastic bands between some of them, converged the saddles that mattered, and relaxed to both sides of each. The other methods were run only at the first site and r²SCAN's one or two highest tops, so they can miss their own highest. It's that atom's own barrier, with no field and no other defect. The charge is the whole cell's, and the barrier has no correction for its images. The film's strain energy is that of its atoms as they stand, with the guest taken away, over the untouched film. Its lasting change compares the last site with the first, each emptied and relaxed. Two of the film's atoms count as bonded up to 0.33 Å over their covalent radii's sum, unless both are Si, Ge, B or P and they share two or more N, O or C neighbours. A bond is listed as broken or made only if their distance also changes by over 0.5 Å, and a metal's contacts with metals, Si or Ge aren't listed.", "this_charge's_mean_energy_over_the_stablest_at_mid-gap_eV": {"r²SCAN": 2.71, "HSE06": 3.6}, "mean_barrier_eV": {"r²SCAN": 3.4, "r²SCAN+rVV10": 3.38, "PBEsol": 3.17, "HSE06": 3.45, "DD-PBE0": 3.52}, "methods_spread_percent_of_r²SCAN's": 10, "methods_agree_on_the_cells'_order": true, "rates": {"about": "log₁₀ of the rate a second of such a move, from each method's mean barrier, with an assumed prefactor of 10¹³ a second, no field, and the film and the charge unchanged. An error of 0.2 eV is 1.5 powers of ten at 400 °C.", "100 °C": {"r²SCAN": -32.9, "r²SCAN+rVV10": -32.7, "PBEsol": -29.8, "HSE06": -33.6, "DD-PBE0": -34.5, "r²SCAN's_slowest_and_fastest_cells": [-42.4, -23.4]}, "400 °C": {"r²SCAN": -12.5, "r²SCAN+rVV10": -12.3, "PBEsol": -10.7, "HSE06": -12.8, "DD-PBE0": -13.4, "r²SCAN's_slowest_and_fastest_cells": [-17.7, -7.2]}}, "by_cell": {"cell 1": {"search": "432 pulls and 26 bands met 247 sites and 47 converged saddles, in 19,926 force calls, of which the last 3,134 gained little or nothing.", "barrier_eV": {"r²SCAN": 2.69, "r²SCAN+rVV10": 2.64, "PBEsol": 2.41, "HSE06": 2.78, "DD-PBE0": 2.92}, "r²SCAN": {"lowest_site": {"film's_bonds_changed": {"broken": {"Zn–O": 13}, "made": {"Zn–O": 8}}, "neighbours_Å": "O 1.93, O 1.95, O 2.02, O 2.36, Zn 2.71, O 2.75", "guest's_Bader_charge_e": 1.74, "cell's_moment_μB": 2.0, "guest's_Hirshfeld_moment_μB": 1.59, "highest_filled_level": {"over_the_film's_valence_edge_eV": 2.19, "share_on_the_guest": 0.6}, "film's_strain_energy_eV": 8.52, "atoms_within_3.6_Å_of_the_guest_xyz": "O 0.05 -1.75 0.81; O 1.18 -0.08 -1.55; O -0.68 1.10 1.55; O 0.13 2.31 -0.44; Zn -2.47 0.28 -1.07; O 2.20 0.65 1.52; Zn -0.32 0.14 -2.83; Si -0.49 2.65 1.08; Zn -2.74 0.90 1.35; Zn 2.00 -1.95 -1.57; O -2.74 -1.04 1.44; Si 0.06 -2.49 2.26; O -1.55 -1.36 -2.85; O 0.33 -3.05 -1.75; Si 3.47 0.75 0.46"}, "highest_top": {"distance_from_the_lowest_site_Å": 4.7, "film's_bonds_changed_since_then": {"broken": {"Zn–O": 11}, "made": {"Zn–O": 11}}, "neighbours_Å": "O 1.98, O 2.01, O 2.02, O 2.05, Zn 2.57, O 2.83", "guest's_Bader_charge_e": 1.8, "cell's_moment_μB": 2.0, "guest's_Hirshfeld_moment_μB": 1.58, "highest_filled_level": {"over_the_film's_valence_edge_eV": 1.74, "share_on_the_guest": 0.6}, "lowest_empty_level": {"over_the_film's_valence_edge_eV": 3.06, "share_on_the_guest": 0.35}, "film's_strain_energy_eV": 10.33, "atoms_within_3.6_Å_of_the_guest_xyz": "O 0.46 1.89 -0.36; O 1.08 -1.42 -0.93; O -0.43 -1.64 1.10; O -0.55 0.39 -1.94; Zn -2.34 0.34 0.99; Si -0.62 2.02 -1.66; Zn -0.46 -2.70 -0.69; O 1.94 0.35 2.02; Zn 0.81 -1.17 2.62; Si 2.59 -1.12 -1.43; O 3.19 0.05 -0.46; O -1.83 2.83 -0.95"}, "hops": [{"top_eV": 2.41, "neighbours_at_the_top_Å": "O 1.91, O 1.93, O 1.98, O 2.61, Zn 2.63", "next_site_eV": 1.13, "neighbours_there_Å": "O 2.09, O 2.10, O 2.11, O 2.15, O 2.15, O 2.27", "guest_moves_Å": 2.4, "film's_largest_move_Å": 2.3, "lesser_sites_passed": 2}, {"top_eV": 2.62, "neighbours_at_the_top_Å": "O 1.87, O 2.01, O 2.11, O 2.21, O 2.33, Zn 2.60", "next_site_eV": 1.92, "neighbours_there_Å": "O 1.89, O 2.00, O 2.01, O 2.16, Zn 2.60", "guest_moves_Å": 2.1, "film's_largest_move_Å": 1.9, "lesser_sites_passed": 9}, {"top_eV": 2.69, "neighbours_at_the_top_Å": "O 1.98, O 2.01, O 2.02, O 2.05, Zn 2.57, O 2.83", "next_site_eV": 1.28, "neighbours_there_Å": "O 1.98, O 2.05, O 2.12, O 2.13, O 2.16, Zn 2.62", "guest_moves_Å": 2.0, "film's_largest_move_Å": 2.2, "lesser_sites_passed": 6}, {"top_eV": 2.14, "top_is": "the highest point of a pull or a band, as no saddle converged", "neighbours_at_the_top_Å": "O 1.99, O 2.08, O 2.13, O 2.17, O 2.17, Zn 2.71", "next_site_eV": 1.16, "neighbours_there_Å": "O 2.09, O 2.12, O 2.17, O 2.20, O 2.26, Zn 2.51, Zn 2.60", "guest_moves_Å": 1.0, "film's_largest_move_Å": 1.1}, {"top_eV": 1.77, "top_is": "the highest point of a pull or a band, as no saddle converged", "neighbours_at_the_top_Å": "O 2.01, O 2.04, O 2.18, O 2.27, Zn 2.43, Zn 2.71", "next_site_eV": 0.11, "neighbours_there_Å": "O 1.93, O 1.99, O 2.08, O 2.44, Zn 2.51, Zn 2.61, Zn 2.70", "guest_moves_Å": 1.9, "film's_largest_move_Å": 0.9}, {"top_eV": 1.92, "neighbours_at_the_top_Å": "O 1.86, O 1.96, O 2.18, Zn 2.49, Zn 2.54, O 2.87", "next_site_eV": 1.86, "neighbours_there_Å": "O 1.83, O 1.96, O 2.14, O 2.50, Zn 2.52, Zn 2.55", "guest_moves_Å": 2.5, "film's_largest_move_Å": 1.2, "lesser_sites_passed": 2}], "film's_bonds_changed_at_the_end": {"broken": {"Zn–O": 7}, "made": {"Zn–O": 8}}, "lasting_change_in_the_film_eV": -2.65}}, "cell 2": {"search": "1100 pulls (27 of them drawing together atoms of the film that had lost a bond) and 26 bands met 839 sites and 41 converged saddles, in 63,801 force calls, of which the last 8,472 gained little or nothing.", "barrier_eV": {"r²SCAN": 4.1, "r²SCAN+rVV10": 4.13, "PBEsol": 3.93, "HSE06": 4.13, "DD-PBE0": 4.13}, "r²SCAN": {"lowest_site": {"film's_bonds_changed": {"broken": {"Zn–O": 37}, "made": {"Zn–O": 26}}, "neighbours_Å": "O 1.84, O 1.99, O 2.07, O 2.07, O 2.09, O 2.82", "guest's_Bader_charge_e": 2.43, "cell's_moment_μB": 2.0, "guest's_Hirshfeld_moment_μB": 1.55, "highest_filled_level": {"over_the_film's_valence_edge_eV": 2.44, "share_on_the_guest": 0.58}, "film's_strain_energy_eV": 13.3, "atoms_within_3.6_Å_of_the_guest_xyz": "O 1.02 0.00 1.53; O 1.34 0.34 -1.43; O -0.97 -1.27 -1.31; O -1.12 1.53 -0.84; O -1.77 -0.39 1.04; O 1.15 -2.53 -0.44; Si -0.28 -2.74 -1.13; O 1.32 3.05 0.06; Zn 2.47 1.97 -1.19; Zn -3.28 -0.77 -0.21; Si -2.28 1.53 -2.01; Zn 0.66 -1.02 3.25; Si 2.09 -0.38 -2.75; Si -2.33 -0.68 2.55; Zn -0.40 3.46 -0.73"}, "highest_top": {"distance_from_the_lowest_site_Å": 6.3, "film's_bonds_changed_since_then": {"broken": {"Zn–O": 12}, "made": {"Zn–O": 17}}, "neighbours_Å": "O 1.96, O 2.06, O 2.09, O 2.09, Zn 2.44", "guest's_Bader_charge_e": 1.67, "cell's_moment_μB": 2.0, "guest's_Hirshfeld_moment_μB": 1.59, "highest_filled_level": {"over_the_film's_valence_edge_eV": 1.69, "share_on_the_guest": 0.65}, "film's_strain_energy_eV": 9.72, "atoms_within_3.6_Å_of_the_guest_xyz": "O -1.35 -1.30 -0.55; O 1.66 -0.40 1.15; O 0.13 -0.20 -2.08; O -0.68 -0.21 1.97; Zn -0.90 2.26 -0.20; Si -0.38 -1.74 -1.85; Si 0.73 -0.84 2.52; O 0.91 -2.46 -1.15; Zn 2.53 -1.88 -0.11; O -2.53 1.49 -1.36; Zn -2.70 -0.59 1.92; Zn 1.67 0.22 -3.18"}, "hops": [{"top_eV": 3.91, "top_is": "the highest point of a pull or a band, as no saddle converged", "neighbours_at_the_top_Å": "O 1.95, O 1.96, O 2.02, O 2.04, O 2.11, O 2.69, Zn 3.32", "next_site_eV": 0.09, "neighbours_there_Å": "O 1.91, O 2.02, O 2.04, O 2.08, O 2.17, O 2.23", "guest_moves_Å": 0.3, "film's_largest_move_Å": 1.0}, {"top_eV": 2.73, "neighbours_at_the_top_Å": "O 1.84, O 2.00, O 2.00, O 2.15, O 2.26, O 2.63", "next_site_eV": 0.35, "neighbours_there_Å": "O 1.87, O 2.01, O 2.04, O 2.05, O 2.25, Zn 2.55", "guest_moves_Å": 4.9, "film's_largest_move_Å": 2.6, "lesser_sites_passed": 6}, {"top_eV": 4.1, "top_is": "the highest point of a pull or a band, as no saddle converged", "neighbours_at_the_top_Å": "O 1.96, O 2.06, O 2.09, O 2.09, Zn 2.44", "next_site_eV": 0.93, "neighbours_there_Å": "O 1.91, O 1.97, O 2.04, O 2.26, O 2.40, Zn 2.46", "guest_moves_Å": 0.2, "film's_largest_move_Å": 2.6, "lesser_sites_passed": 3}, {"top_eV": 4.09, "top_is": "the highest point of a pull or a band, as no saddle converged", "neighbours_at_the_top_Å": "O 1.88, O 1.98, O 2.03, O 2.07, Zn 2.63, Zn 2.90", "next_site_eV": 1.82, "neighbours_there_Å": "O 1.82, O 2.01, O 2.04, O 2.10, O 2.21, Zn 2.70", "guest_moves_Å": 1.3, "film's_largest_move_Å": 3.9, "lesser_sites_passed": 1}, {"top_eV": 3.82, "top_is": "the highest point of a pull or a band, as no saddle converged", "neighbours_at_the_top_Å": "O 1.75, O 1.94, O 1.98, O 2.12, O 2.81, O 2.82, Zn 3.01", "next_site_eV": 0.8, "neighbours_there_Å": "O 2.01, O 2.01, O 2.05, O 2.05, O 2.05, O 2.24", "guest_moves_Å": 7.2, "film's_largest_move_Å": 4.2, "lesser_sites_passed": 17}, {"top_eV": 3.89, "top_is": "the highest point of a pull or a band, as no saddle converged", "neighbours_at_the_top_Å": "O 1.80, O 1.95, O 2.10, Zn 2.93, Zn 2.93", "next_site_eV": 2.09, "neighbours_there_Å": "O 1.84, O 1.96, O 2.12, O 2.15, O 2.24, O 2.34", "guest_moves_Å": 7.0, "film's_largest_move_Å": 4.9, "lesser_sites_passed": 13}], "film's_bonds_changed_at_the_end": {"broken": {"Zn–O": 48, "Si–O": 1}, "made": {"Zn–O": 48, "Si–O": 1}}, "lasting_change_in_the_film_eV": 0.26}}}, "doubts": ["Some of these results are doubtful; see the notes after them."], "notes_on_the_results": {"doubts": ["At the highest top in cell 1, in r²SCAN, r²SCAN+rVV10, PBEsol and HSE06, an electron lies in the film, away from the guest.", "The highest top in cell 2 is the highest point of a pull or a band, as no saddle converged, so it's rough."]}, "run_times": ["further relaxations at one charge, in r²SCAN at the searches' cutoff, in our DFT code, 2 runs (113 atoms): 186 to 212 s each on one H100.", "a stretch of the search for hops, in r²SCAN at the searches' cutoff, in our DFT code, 8 runs (113 atoms): 642 to 4,272 s each on one H100.", "searches for saddles and their ends with a learned potential, and not DFT, 4 runs (113 atoms): 947 to 1,077 s each on one shared H100.", "bands that could complete a lower chain, in r²SCAN at the searches' cutoff, in our DFT code (113 atoms): 100 s on one H100.", "single points in r²SCAN, with the search for lower states, in our DFT code, 8 runs (112 to 113 atoms): 85 to 1,000 s each on 8 vCPUs (AMD EPYC 9755).", "single points in r²SCAN, then r²SCAN+rVV10, then PBEsol, with the search for lower states, in our DFT code, 6 runs (113 atoms): 274 to 480 s each on 8 vCPUs (AMD EPYC 9755).", "single points in HSE06, then DD-PBE0, with the search for lower states, in our DFT code, 6 runs (113 atoms): 34 to 49 s each on one H100.", "relaxations of the film with the guest taken out, in r²SCAN at the searches' cutoff, in our DFT code, 2 runs (112 atoms): 437 to 938 s each on 4 vCPUs (AMD EPYC 9755)."]}